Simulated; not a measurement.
{"formula": "NaPuCl4", "space_group": "P4/mmm", "property": "electric field gradients and quadrupole couplings", "method": {"name": "r²SCAN+U (U = 1 eV on Pu)", "program": "dft", "known_error": "In our tests on 74 crystals, none a known magnet or with a U, 83 quadrupole couplings lay typically 10% from the measured ones, but small ones can be far off, and in four salts with nearly degenerate d orbitals Fe's Mössbauer splittings were mostly 1.6 to 3 times too large."}, "notes": ["The gradients are for atoms at rest. Vzz is the tensor's principal value of largest size. A coupling is the size of eQVzz/h, for the isotope's tabulated quadrupole moment Q (Stone, IAEA, INDC(NDS)-0833, 2021).", "Spin–orbit coupling is left out, which can move the gradients at and beside Pu. In our tests it moved some heavy elements' by next to nothing, and Bi's in Bi₂Se₃ by over half.", "The remaining notes are on the crystal's structure and ground state.", "With spin–orbit coupling a gap in r²SCAN+U is usually too narrow, so it needn't be nearer the real one than the gap without.", "r²SCAN+U can choose the wrong magnetic order, or give one to a crystal that really has none."], "caution": "Some of these results are doubtful; see the notes after them.", "structure": {"cell": {"a": 4.737, "c": 6.824}, "sites": [["Na", "1a", 0, 0, 0], ["Pu", "1d", 0.5, 0.5, 0.5], ["Cl", "4i", 0, 0.5, 0.2606]], "relaxed_in": "r²SCAN+U (U = 1 eV on Pu)", "starting_structure": "a calculated one from the Alexandria database"}, "values": {"sites": {"Na": {"Vzz_1e21_V_per_m2": -0.13, "asymmetry": 0.36, "isotope": "23Na", "quadrupole_coupling_size_MHz": 0.328, "highest_NQR_line_MHz": 0.167}, "Pu": {"Vzz_1e21_V_per_m2": null}, "Cl": {"Vzz_1e21_V_per_m2": -5.09, "asymmetry": 0.88, "Vzz_axis": "at right angles to c", "isotope": "35Cl", "quadrupole_coupling_size_MHz": 10.1, "highest_NQR_line_MHz": 5.63}}}, "ground_state": {"method": "r²SCAN+U", "program": "dft", "energy_above_hull_meV_per_atom": 26, "magnetic_order": "ferromagnetic", "kind_of_order_is_decided_in_this_method": false}, "notes_on_the_results": {"notes": ["In 10²¹ V/m², Vzz comes out as −10.6 (asymmetry 0.65) at Pu. That isn't given as a value, since the f shell may be partly filled, and this calculation can't be relied on for which of its orbitals are filled.", "By Löwdin's projections, Cl's p orbital along the axis of Vzz holds 1.89 electrons, and the two across it 1.80 each on average. These counts move charge from anions to cations, so they compare only between sites with like neighbours, and to about 0.03 electron. In our tests an imbalance of under 0.2 electron followed the gradient poorly.", "The gradients are those of the magnetic state, whose order, uneven filling of the orbitals or slight distortion can give a site a gradient or an asymmetry that the structure's symmetry forbids. Where it makes a site's atoms differ, the largest is given. Vzz runs from −5.09 to −4.71 at Cl. An NQR line leaves out the hyperfine field of that order, which would split it.", "Where the asymmetry is near 1, Vzz's sign and axis say little.", "The remaining notes are on the crystal's structure and ground state.", "The ground state's moments on plutonium are the spins alone, without the orbital moments that spin–orbit coupling brings. The real moments on plutonium, and their order, may be quite different, or they may vanish.", "The magnetic order is undecided, since the lowest states are too close to rank with confidence.", "An order of the f orbitals strains the crystal by up to 0.9% and shifts atoms by up to 0.03 Å, which is averaged out in the structure that is given.", "The electrons with a U may settle in several states, and this is the lowest that a search found in this cell."]}, "run_times": {"this_property": ["r²SCAN+U single point with electric field gradients (6 atoms, 240 k-points, spin-polarised): 77 s on 4 vCPUs (Intel Xeon).", "r²SCAN+U single point (6 atoms, 240 k-points, spin-polarised): 1.8 min on 4 vCPUs (Intel Xeon).", "Together these used 12 vCPU-minutes."]}}